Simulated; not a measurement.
{"formula": "BaSnO3", "space_group": "Pm-3m", "property": "the elastic constants, and the bulk, shear and Young's moduli, in a hybrid", "method": {"name": "small strains in a hybrid, starting from the crystal as relaxed in B3LYP", "program": "dft", "run_in": "B3LYP", "as_run": ["The DFT code strained the relaxed crystal in B3LYP. Its stresses are corrected for a coarse k-mesh by runs of r²SCAN."], "in_general": "The crystal is strained slightly along each independent direction, in the hybrid that relaxed it and its own magnetic order. Each cell's atoms are relaxed on a coarse k-mesh, and r²SCAN's change of stress on a fine one corrects for that, except in a magnetic or correlated insulator, or where a strain nearly closes r²SCAN's gap. The moduli are Hill's means at 0 K. The DFT code relaxes the crystal and each strained cell's atoms, and gives the stresses. Our own scripts combine them and fit the constants."}, "notes": ["The DFT code strained the relaxed crystal in B3LYP. Its stresses are corrected for a coarse k-mesh by runs of r²SCAN."], "structure": {"cell": {"a": 4.168}, "sites": [["Ba", "1a", 0, 0, 0], ["Sn", "1b", 0.5, 0.5, 0.5], ["O", "3c", 0, 0.5, 0.5]], "relaxed_in": "B3LYP", "starting_structure": "a measured one from the Crystallography Open Database"}, "values": {"bulk_modulus_in_GPa": 146, "shear_modulus_in_GPa": 95, "Young's_modulus_in_GPa": 234}, "notes_on_the_results": {"notes": ["Elastic constants in GPa (atoms relaxed under strains of about 1%): C₁₁ = 264, C₁₂ = 86.8, C₄₄ = 99.5.", "A polycrystal, by Hill's mean: bulk modulus 146 GPa, shear modulus 95.1 GPa, Young's modulus 234 GPa, Poisson's ratio 0.23.", "Held at the hybrid's lattice and not its own, and with its atoms relaxed, r²SCAN gives a bulk modulus of 139 GPa and a shear modulus of 95.3 GPa."]}, "run_times": {"this_calculation": ["r²SCAN relaxation in a fixed cell for the elastic constants, 3 runs (5 atoms, 256 k-points, 1 step): 2 to 4 s each on 4 vCPUs (AMD EPYC), summing to 10 s.", "B3LYP relaxation in a fixed cell for the elastic constants, 2 runs (5 atoms, 5×5×5 k-mesh, 1 step): 8 to 10 s each on 16 vCPUs (AMD EPYC).", "r²SCAN single point for the elastic constants, 4 runs (5 atoms): from 2 s (5×5×5 k-mesh) to 3 s (256 k-points) on 4 vCPUs (AMD EPYC), summing to 10 s.", "Together these used 6.1 vCPU-minutes."]}}